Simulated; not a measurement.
{"formula": "MnInF5", "space_group": "Immm", "property": "altermagnetism and spin splitting", "method": {"name": "r²SCAN+U (U = 1.7 eV on Mn)", "program": "dft", "known_error": "Its classing of a given order agreed with a second analysis for all 137 antiferromagnets in our tests, so it is as sure as the calculated order and structure."}, "notes": ["These values belong to the calculated collinear order, which may well not be the real one, and another order would have others.", "The remaining notes are on the crystal's structure and ground state.", "In our tests on five chlorides and bromides, the gap in r²SCAN with a U was up to 1.5 eV too narrow. We have tested no fluoride, whose gap may be several eV too narrow.", "r²SCAN+U can choose the wrong magnetic order, or give one to a crystal that really has none."], "caution": "The crystal's structure or ground state is in some doubt; see the notes after the results.", "values": {"is_altermagnet": false, "largest_spin_moment_within_a_sphere_μB": 4.1}, "structure": {"cell": {"a": 4.033, "b": 6.655, "c": 8.089}, "sites": [["Mn", "2a", 0, 0, 0], ["In", "2c", 0.5, 0.5, 0], ["F", "2d", 0.5, 0, 0.5], ["F", "4h", 0, 0.3113, 0.5], ["F", "4i", 0, 0, 0.2436]], "relaxed_in": "r²SCAN+U (U = 1.7 eV on Mn)", "starting_structure": "a guess, made by putting other elements into a known structure and scaling its cell"}, "ground_state": {"method": "r²SCAN+U", "program": "dft", "energy_above_hull_meV_per_atom": 82, "magnetic_order": "antiferromagnetic"}, "notes_on_the_results": {"notes": ["In the calculated order, spins are opposed in all of the Mn–Mn pairs at 4.03 Å and in half at 5.61 Å. The real crystal's pattern can be another.", "It isn't an altermagnet, since a translation takes one spin's atoms to the other's, which makes the two spins' bands the same at every k-point. None of the orders that were searched is one.", "The remaining notes are on the crystal's structure and ground state.", "Another structure of this formula, one built by analogy in space group Cmcm, lies 9 meV per atom below the crystal."]}}